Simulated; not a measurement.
{"formula": "Na2MgPaSe4", "space_group": "P2/m", "property": "electric field gradients and quadrupole couplings", "method": {"name": "r²SCAN+rVV10", "program": "dft", "known_error": "In our tests on 74 crystals, none a known magnet or with a U, 83 quadrupole couplings lay typically 10% from the measured ones, but small ones can be far off, and in four salts with nearly degenerate d orbitals Fe's Mössbauer splittings were mostly 1.6 to 3 times too large."}, "notes": ["The gradients are for atoms at rest. Vzz is the tensor's principal value of largest size. A coupling is the size of eQVzz/h, for the isotope's tabulated quadrupole moment Q (Stone, IAEA, INDC(NDS)-0833, 2021). A site's number counts its element's sites in the structure's order.", "Spin–orbit coupling is left out, which can move the gradients at and beside Pa. In our tests it moved some heavy elements' by next to nothing, and Bi's in Bi₂Se₃ by over half.", "The gradients are those of the magnetic state, whose order, uneven filling of the orbitals or slight distortion can give a site a gradient or an asymmetry that the structure's symmetry forbids. Where it makes a site's atoms differ, the largest is given. An NQR line leaves out the hyperfine field of that order, which would split it.", "The remaining notes are on the crystal's structure and ground state.", "A partly filled 5f shell has several states in r²SCAN, and a calculation can end in one that is up to 0.1 eV per atom above the lowest, with another gap and another ranking of the magnetic orders.", "r²SCAN puts the filled 5f levels of protactinium too high and the empty ones too low, so the real gap may be much wider than r²SCAN's.", "r²SCAN+rVV10 can choose the wrong magnetic order, or give one to a crystal that really has none."], "caution": "The crystal's structure or ground state is in some doubt; see the notes after the results.", "structure": {"cell": {"a": 6.959, "b": 4.122, "c": 7.263, "beta": 108.94}, "sites": [["Na", "1a", 0, 0, 0], ["Na", "1e", 0.5, 0.5, 0], ["Mg", "1f", 0, 0.5, 0.5], ["Pa", "1g", 0.5, 0, 0.5], ["Se", "2m", 0.2347, 0, 0.7234], ["Se", "2n", 0.2502, 0.5, 0.2644]], "relaxed_in": "r²SCAN+rVV10", "starting_structure": "a calculated one from the Alexandria database"}, "values": {"sites": {"Na1": {"Vzz_1e21_V_per_m2": -0.29, "asymmetry": 0.1, "Vzz_axis": "at 70° to its shortest bond (to Se)", "isotope": "23Na", "quadrupole_coupling_size_MHz": 0.726, "highest_NQR_line_MHz": 0.363}, "Na2": {"Vzz_1e21_V_per_m2": -0.168, "asymmetry": 0.46, "Vzz_axis": "at 46° to its shortest bond (to Se)", "isotope": "23Na", "quadrupole_coupling_size_MHz": 0.422, "highest_NQR_line_MHz": 0.218}, "Mg": {"Vzz_1e21_V_per_m2": 0.35, "asymmetry": 0.73, "isotope": "25Mg", "quadrupole_coupling_size_MHz": 1.69, "highest_NQR_line_MHz": 0.466}, "Pa": {"Vzz_1e21_V_per_m2": null}, "Se1": {"Vzz_1e21_V_per_m2": -5.83, "asymmetry": 0.43}, "Se2": {"Vzz_1e21_V_per_m2": 2.3, "asymmetry": 0.47}}}, "ground_state": {"method": "r²SCAN+rVV10", "program": "dft", "energy_above_hull_meV_per_atom": null, "magnetic_order": "antiferromagnetic"}, "notes_on_the_results": {"notes": ["In 10²¹ V/m², Vzz comes out as −12.2 (asymmetry 0.67) at Pa. That isn't given as a value, since the f shell may be partly filled, and this calculation can't be relied on for which of its orbitals are filled.", "The remaining notes are on the crystal's structure and ground state.", "The ground state's moments on protactinium are the spins alone, without the orbital moments that spin–orbit coupling brings. The real moments on protactinium, and their order, may be quite different, or they may vanish.", "The f electrons can settle in several states here, and a plain start needn't reach the lowest. So after a first relaxation and search of the magnetic orders, the DFT code searched for it, on coarse settings and with no symmetry imposed. The r²SCAN+rVV10 structure and order were then found again, starting from that search's orbitals. A lower state may still exist, as in a larger cell. The crystal isn't compared with competing phases, since their orbitals weren't searched in that way. The ground state wasn't run with spin–orbit coupling, since such a run can't be started from chosen orbitals here."]}, "run_times": {"this_property": ["r²SCAN+rVV10 single point with electric field gradients (16 atoms, 120 k-points, spin-polarised): 26 min on 4 vCPUs (Intel Xeon)."]}}